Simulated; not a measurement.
{"formula": "BaCd2P2", "space_group": "P-3m1", "property": "infrared spectrum", "method": {"name": "r²SCAN+rVV10, from the harmonic vibrations at Γ and the Born charges, with the response to a field in r²SCAN", "program": "dft", "known_error": "In our tests of r²SCAN on 200 measured infrared and Raman lines of 41 crystals, half of the frequencies were within 1.6% and nine in ten within 7%, soft ones worst, but no intensity was compared with a measurement."}, "notes": ["By symmetry, the optical modes are 2A1g + 2Eg, seen in Raman spectra alone; and 2A2u + 2Eu, seen in infrared spectra alone.", "Only a few kinds of bond are examined in naming a mode's motion, so it may also stretch others.", "The lines are at their harmonic, transverse frequencies. Stability away from Γ wasn't calculated. Intensities are areas, averaged over directions and for a mole of the formula as it's written. A relative one has the largest as 100, and is null where symmetry forbids the line. Brackets give the direction of the field that is absorbed. Only the main shares of the kinetic energy are given.", "The remaining notes are on the crystal's structure and ground state.", "The gap in r²SCAN+rVV10 is typically 20 to 30% too narrow, by our tests."], "values": {"infrared_active_lines": 4, "strongest_line_cm-1": 222, "its_intensity_km_per_mol": 1635, "total_intensity_km_per_mol": 2563, "highest_polar_longitudinal_frequency_cm-1": 284, "lines": [{"frequency_cm-1": 70, "symmetry": "Eg", "relative_intensity": null, "raman_active": true, "kinetic_energy": "Cd 86%"}, {"frequency_cm-1": 85, "symmetry": "Eu (⊥ c)", "relative_intensity": 0, "raman_active": false, "kinetic_energy": "Ba 65%, Cd 34%"}, {"frequency_cm-1": 104, "symmetry": "A1g", "relative_intensity": null, "raman_active": true, "kinetic_energy": "Cd 99%"}, {"frequency_cm-1": 127, "symmetry": "A2u (∥ c)", "relative_intensity": 10, "raman_active": false, "kinetic_energy": "Ba 68%, Cd 25%"}, {"frequency_cm-1": 182, "symmetry": "A2u (∥ c)", "relative_intensity": 47, "raman_active": false, "kinetic_energy": "P 78%, Cd 22%", "motion": "stretches Cd–P"}, {"frequency_cm-1": 222, "symmetry": "Eu (⊥ c)", "relative_intensity": 100, "raman_active": false, "kinetic_energy": "P 85%", "motion": "stretches Cd–P"}, {"frequency_cm-1": 237, "symmetry": "Eg", "relative_intensity": null, "raman_active": true, "kinetic_energy": "P 86%", "motion": "stretches Cd–P"}, {"frequency_cm-1": 263, "symmetry": "A1g", "relative_intensity": null, "raman_active": true, "kinetic_energy": "P 99%", "motion": "stretches Cd–P"}]}, "structure": {"cell": {"a": 4.401, "c": 7.554}, "sites": [["Ba", "1a", 0, 0, 0], ["Cd", "2d", "1/3", "2/3", 0.3696], ["P", "2d", "1/3", "2/3", 0.7335]], "relaxed_in": "r²SCAN+rVV10", "starting_structure": "a calculated one from the Materials Project"}, "ground_state": {"method": "r²SCAN+rVV10", "program": "dft", "energy_above_hull_meV_per_atom": 0, "magnetic_order": "none"}, "notes_on_the_results": {"notes": ["The Born charges, as means over directions and each element's atoms, are 2.85 for Ba, 1.97 for Cd and −3.39 for P. A line's dipole needn't follow from the mean Born charges, since their principal values run from 2.39 to 3.78 for Ba."]}, "run_times": {"this_property": ["r²SCAN+rVV10 finite-difference Γ-point phonons with their ground state (5 atoms, 196 k-points): 13 s on 16 vCPUs (AMD EPYC).", "r²SCAN DFPT permittivity and Born charges with their ground state (5 atoms, 196 k-points, 1,568-point k-mesh for the density and further k-points of its own for the field's response): 1.8 min on 4 vCPUs (AMD EPYC).", "Together these used 11 vCPU-minutes."]}}